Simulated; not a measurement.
{"formula": "TaV2", "space_group": "Fd-3m", "property": "magnetic order and moments", "units": {"net spin moment": "μB per formula unit", "spin moment of Ta": "μB", "spin moment of V": "μB"}, "notes": ["An atom's calculated moment is the spin within a sphere whose radius is about 0.4 of its shortest bond. That isn't what is measured: in an ionic crystal it leaves out part of the ion's spin, a tenth in one test. So no difference from a measured moment is worked out.", "The measured volume is a single paper's, mostly at room temperature, and other papers' can differ from it by 1 or 2%.", "A ground state's magnetic order is among collinear orders.", "A ground state's net spin moment is of the spins alone.", "A ground state's spin moment of Ta is of the spin within an atomic sphere.", "A ground state's spin moment of V is of the spin within an atomic sphere.", "A hybrid's magnetic order is among a few collinear orders from r²SCAN's search.", "The starting structure is a measured one from the Crystallography Open Database, with 6 atoms in the primitive cell.", "Each ground state has the lowest of a few collinear magnetic orders, which needn't be the real crystal's.", "A method without structure_from relaxed the crystal itself. Its time sums all of its runs on this crystal, with any search of magnetic orders. A method with structure_from starts from that ground state, whose runs its time leaves out, and so does one with relaxed_again_from, which then relaxes the crystal by its own method. Runs on elements and free atoms, which many crystals share, are mostly left out too. Machines differ, so like runs' times can differ severalfold. K-points are counted before symmetry."], "calculated": {"the local density approximation": [{"method": "LDA", "program": "our DFT code", "values": {"magnetic order": "none", "net spin moment": 0.0, "spin moment of Ta": 0.0, "spin moment of V": 0.0}, "volume_above_measured_percent": -7.1, "vCPU_hours": 0.14, "longest_run": "Our DFT code, LDA single point (12 atoms, 256 k-points, spin-polarised, light settings): 29 s on 4 vCPUs (Intel Xeon)"}], "GGAs": [{"method": "AM05", "program": "VASP 6.6.1", "values": {"magnetic order": "none", "net spin moment": 0.0, "spin moment of Ta": 0.0, "spin moment of V": 0.0}, "volume_above_measured_percent": -4.8}, {"method": "BLYP", "program": "our DFT code", "values": {"magnetic order": "none", "net spin moment": 0.0, "spin moment of Ta": 0.0, "spin moment of V": 0.0}, "volume_above_measured_percent": 1.7, "vCPU_hours": 0.19, "longest_run": "Our DFT code, BLYP single point (12 atoms, 256 k-points, spin-polarised, light settings): 38 s on 4 vCPUs (Intel Xeon)"}, {"method": "PBE", "program": "our DFT code", "values": {"magnetic order": "none", "net spin moment": 0.0, "spin moment of Ta": 0.0, "spin moment of V": 0.0}, "volume_above_measured_percent": -1.2, "vCPU_hours": 0.16, "longest_run": "Our DFT code, PBE single point (12 atoms, 256 k-points, spin-polarised, light settings): 35 s on 4 vCPUs (Intel Xeon)"}, {"method": "PBEsol", "program": "our DFT code", "values": {"magnetic order": "none", "net spin moment": 0.0, "spin moment of Ta": 0.0, "spin moment of V": 0.0}, "volume_above_measured_percent": -4.5, "vCPU_hours": 0.14, "longest_run": "Our DFT code, PBEsol single point (12 atoms, 256 k-points, spin-polarised, light settings): 34 s on 4 vCPUs (Intel Xeon)"}, {"method": "revPBE", "program": "our DFT code", "values": {"magnetic order": "none", "net spin moment": 0.0, "spin moment of Ta": 0.0, "spin moment of V": 0.0}, "volume_above_measured_percent": 0.3, "vCPU_hours": 0.19, "longest_run": "Our DFT code, revPBE single point (12 atoms, 216 k-points, spin-polarised, light settings): 40 s on 4 vCPUs (Intel Xeon)"}, {"method": "RPBE", "program": "our DFT code", "values": {"magnetic order": "none", "net spin moment": 0.0, "spin moment of Ta": 0.0, "spin moment of V": 0.0}, "volume_above_measured_percent": 0.8, "vCPU_hours": 0.18, "longest_run": "Our DFT code, RPBE single point (12 atoms, 216 k-points, spin-polarised, light settings): 36 s on 4 vCPUs (Intel Xeon)"}], "GGAs with dispersion forces": [{"method": "BEEF-vdW", "program": "VASP 6.6.1", "values": {"magnetic order": "none", "net spin moment": 0.0, "spin moment of Ta": 0.0, "spin moment of V": 0.0}, "volume_above_measured_percent": -1.0}, {"method": "optB86b-vdW", "program": "VASP 6.6.1", "values": {"magnetic order": "none", "net spin moment": 0.0, "spin moment of Ta": 0.0, "spin moment of V": 0.0}, "volume_above_measured_percent": -3.3}, {"method": "optB88-vdW", "program": "VASP 6.6.1", "values": {"magnetic order": "none", "net spin moment": 0.0, "spin moment of Ta": 0.0, "spin moment of V": 0.0}, "volume_above_measured_percent": -2.2}, {"method": "PBE+D3", "program": "our DFT code", "values": {"magnetic order": "none", "net spin moment": 0.0, "spin moment of Ta": 0.0, "spin moment of V": 0.0}, "volume_above_measured_percent": -4.8, "vCPU_hours": 0.13, "longest_run": "Our DFT code, PBE+D3 single point (12 atoms, 216 k-points, spin-polarised, light settings): 26 s on 4 vCPUs (Intel Xeon)"}, {"method": "rev-vdW-DF2", "program": "VASP 6.6.1", "values": {"magnetic order": "none", "net spin moment": 0.0, "spin moment of Ta": 0.0, "spin moment of V": 0.0}, "volume_above_measured_percent": -3.0}, {"method": "revPBE+D3", "program": "our DFT code", "values": {"magnetic order": "none", "net spin moment": 0.0, "spin moment of Ta": 0.0, "spin moment of V": 0.0}, "volume_above_measured_percent": -6.4, "vCPU_hours": 0.16, "longest_run": "Our DFT code, revPBE+D3 single point (12 atoms, 256 k-points, spin-polarised, light settings): 41 s on 4 vCPUs (Intel Xeon)"}, {"method": "rVV10", "program": "VASP 6.6.1", "values": {"magnetic order": "none", "net spin moment": 0.0, "spin moment of Ta": 0.0, "spin moment of V": 0.0}, "volume_above_measured_percent": 0.1}, {"method": "vdW-DF-cx", "program": "VASP 6.6.1", "values": {"magnetic order": "none", "net spin moment": 0.0, "spin moment of Ta": 0.0, "spin moment of V": 0.0}, "volume_above_measured_percent": -4.3}, {"method": "vdW-DF2", "program": "VASP 6.6.1", "values": {"magnetic order": "none", "net spin moment": 0.0, "spin moment of Ta": 0.0, "spin moment of V": 0.0}, "volume_above_measured_percent": 3.4}, {"method": "vdW-DF3-opt2", "program": "VASP 6.6.1", "values": {"magnetic order": "none", "net spin moment": 0.0, "spin moment of Ta": 0.0, "spin moment of V": 0.0}, "volume_above_measured_percent": -3.4}], "meta-GGAs": [{"method": "MS2", "program": "VASP 6.6.1", "values": {"magnetic order": "none", "net spin moment": 0.0, "spin moment of Ta": 0.0, "spin moment of V": 0.0}, "volume_above_measured_percent": -3.7}, {"method": "OFR2", "program": "VASP 6.6.1", "values": {"magnetic order": "none", "net spin moment": 0.0, "spin moment of Ta": 0.0, "spin moment of V": 0.0}, "volume_above_measured_percent": -3.7}, {"method": "revTPSS", "program": "VASP 6.6.1", "values": {"magnetic order": "none", "net spin moment": 0.0, "spin moment of Ta": 0.0, "spin moment of V": 0.0}, "volume_above_measured_percent": -3.9}, {"method": "r²SCAN", "program": "our DFT code", "values": {"magnetic order": "none", "net spin moment": 0.0, "spin moment of Ta": 0.0, "spin moment of V": 0.0}, "volume_above_measured_percent": -2.5, "vCPU_hours": 0.18, "longest_run": "Our DFT code, r²SCAN single point (12 atoms, 256 k-points, spin-polarised, light settings): 24 s on 4 vCPUs (AMD EPYC)"}, {"method": "r²SCAN", "program": "VASP 6.6.1", "values": {"magnetic order": "none", "net spin moment": 0.0, "spin moment of Ta": 0.0, "spin moment of V": 0.0}, "volume_above_measured_percent": -2.5}, {"method": "r²SCAN+D3", "program": "our DFT code", "values": {"magnetic order": "none", "net spin moment": 0.0, "spin moment of Ta": 0.0, "spin moment of V": 0.0}, "volume_above_measured_percent": -4.1, "vCPU_hours": 0.22, "longest_run": "Our DFT code, r²SCAN+D3 single point (12 atoms, 216 k-points, spin-polarised, light settings): 43 s on 4 vCPUs (Intel Xeon)"}, {"method": "r²SCAN+D4", "program": "our DFT code", "values": {"magnetic order": "none", "net spin moment": 0.0, "spin moment of Ta": 0.0, "spin moment of V": 0.0}, "volume_above_measured_percent": -3.0, "vCPU_hours": 0.25, "longest_run": "Our DFT code, r²SCAN+D4 single point (12 atoms, 256 k-points, spin-polarised, light settings): 47 s on 4 vCPUs (Intel Xeon)"}, {"method": "r²SCAN+rVV10", "program": "our DFT code", "values": {"magnetic order": "none", "net spin moment": 0.0, "spin moment of Ta": 0.0, "spin moment of V": 0.0}, "volume_above_measured_percent": -3.3, "vCPU_hours": 0.19, "longest_run": "Our DFT code, r²SCAN+rVV10 single point (12 atoms, 216 k-points, spin-polarised, light settings): 25 s on 4 vCPUs (AMD EPYC)"}, {"method": "SCAN", "program": "VASP 6.6.1", "values": {"magnetic order": "none", "net spin moment": 0.0, "spin moment of Ta": 0.0, "spin moment of V": 0.0}, "volume_above_measured_percent": -4.0}], "hybrid functionals": [{"method": "B3LYP", "program": "our DFT code", "qualified_as": {"magnetic order": "with moments that are too faint to trust"}, "values": {"magnetic order": "ferromagnetic", "net spin moment": 0.29, "spin moment of Ta": 0.04, "spin moment of V": 0.07}, "volume_above_measured_percent": -1.2, "vCPU_hours": 2.4, "longest_run": "Our DFT code, B3LYP relaxation (6 atoms, 5×5×5 k-mesh, spin-polarised, 4 steps): 2.4 min on 16 vCPUs (AMD EPYC)"}, {"method": "HSE06", "program": "our DFT code", "qualified_as": {"magnetic order": "with moments that are too faint to trust"}, "values": {"magnetic order": "ferromagnetic", "net spin moment": 0.46, "spin moment of Ta": 0.01, "spin moment of V": 0.14}, "volume_above_measured_percent": -3.5, "vCPU_hours": 1.6, "longest_run": "Our DFT code, HSE06 relaxation (6 atoms, 5×5×5 k-mesh, spin-polarised, 4 steps): 1.9 min on 16 vCPUs (AMD EPYC)"}, {"method": "HSE06+D3", "program": "our DFT code", "qualified_as": {"magnetic order": "with moments that are too faint to trust"}, "values": {"magnetic order": "ferromagnetic", "net spin moment": 0.47, "spin moment of Ta": 0.03, "spin moment of V": 0.13}, "volume_above_measured_percent": -8.1, "vCPU_hours": 1.4, "longest_run": "Our DFT code, HSE06+D3 relaxation (6 atoms, 5×5×5 k-mesh, spin-polarised, 5 steps): 94 s on 16 vCPUs (AMD EPYC)"}, {"method": "HSEsol", "program": "our DFT code", "qualified_as": {"magnetic order": "with moments that are too faint to trust"}, "values": {"magnetic order": "ferromagnetic", "net spin moment": 0.47, "spin moment of Ta": 0.03, "spin moment of V": 0.13}, "volume_above_measured_percent": -5.7, "vCPU_hours": 2.3, "longest_run": "Our DFT code, HSEsol relaxation (6 atoms, 5×5×5 k-mesh, spin-polarised, 5 steps): 4.0 min on 16 vCPUs (Intel Xeon)"}, {"method": "PBE0", "program": "our DFT code", "values": {"magnetic order": "none", "net spin moment": 0.0, "spin moment of Ta": 0.0, "spin moment of V": 0.0}, "volume_above_measured_percent": -3.5, "vCPU_hours": 0.95, "longest_run": "Our DFT code, PBE0 single point (6 atoms, 5×5×5 k-mesh, spin-polarised): 91 s on 16 vCPUs (Intel Xeon)"}, {"method": "r²SCAN0", "program": "our DFT code", "qualified_as": {"magnetic order": "its energy against the other sort of order wasn't established"}, "values": {"magnetic order": "ferrimagnetic", "net spin moment": 1.55, "spin moment of Ta": 0.54, "spin moment of V": 0.97}, "volume_above_measured_percent": 0.2, "vCPU_hours": 1.3, "longest_run": "Our DFT code, r²SCAN0 relaxation (6 atoms, 5×5×5 k-mesh, spin-polarised, 5 steps): 1.7 min on 16 vCPUs (AMD EPYC)"}, {"method": "r²SCANh", "program": "our DFT code", "qualified_as": {"magnetic order": "with moments that are too faint to trust"}, "values": {"magnetic order": "ferromagnetic", "net spin moment": 0.3, "spin moment of Ta": 0.05, "spin moment of V": 0.06}, "volume_above_measured_percent": -3.1, "vCPU_hours": 1.6, "longest_run": "Our DFT code, r²SCANh relaxation (6 atoms, 5×5×5 k-mesh, 4 steps): 2.7 min on 16 vCPUs (AMD EPYC)"}]}, "without_a_value": [{"methods": ["LAK in VASP"], "why": "It gave no result. The electrons did not reach self-consistency."}, {"methods": ["PBE+U in our DFT code"], "why": "Our set-up doesn't run it: PBE+U's Hubbard U and elements' energies were fitted to oxides, and don't hold in an alloy."}]}